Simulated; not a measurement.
{"subject": "A step of wet etching: the Si–O bond of Si(CH=CH₂)(CH₃)₂–OSiH₃, attacked in water by water, with 3 further water molecules", "context": "The cluster is a free molecule that stands for one site of a silylated oxide or low-k film, with no lattice to hold it. The etchant is met in rinses and every aqueous bath. Clusters and etchants are crossed systematically, so this needn't be a workable etch, and one step's rate isn't a film's etch rate.", "cluster_smiles": "C=C[Si:1](C)(C)[O:2][SiH3]", "etchant_smiles": "[OH2:3]", "numbered_atoms": "1 is the centre, 2 leaves it, and 3 or an atom like it attacks. Protons on N, O, S and halogens are free to move, so the names are of the starting forms.", "total_charge": 0, "method": {"search": "A learned potential (OrbMol-v2), with a correction for the solvent that we fitted to DFT, searched at random for the complexes, intermediates and saddles, with protons passing directly or by way of the other molecules. It kept only paths on which the named etchant breaks the named bond, though a water may bind the centre too, and which leave the cluster's other bonds whole. So an attack by another of the molecules, on another bond or on a capping group may be faster. Most of that search ran on a quicker network that we taught to copy the potential, which then refined the lowest. All structures are closed shells, so no path by way of radicals, or of the solid's own electrons and holes, was searched.", "structures_and_vibrations": "B3LYP-D4 in PySCF, in a C-PCM continuum of water with SMD's radii (but at least 2 Å for metals), then converged the lowest candidates, followed each saddle downhill to both its ends by relaxations in short steps, and gave the vibrations, by differences of its forces. Its basis is def2-SVP on H to F, and def2-TZVP on heavier atoms without the main groups' f functions, with diffuse functions on N, chalcogens and halogens. Every structure, vibration and energy here is from DFT or beyond. ", "energies": "Final energies are single points by PySCF, in the def2-TZVPD basis with density fitting, in SMD's continuum of water at 25 °C, with SMD18's radii for Br and I and at least 2 Å for each metal. Elements past Kr have def2's scalar-relativistic core potentials, and there is no other relativity, no spin–orbit coupling and no counterpoise correction. The second continuum is C-PCM, with 1.2 times the van der Waals radii (1.32 Å for H, and at least 2.4 Å for metals) and no surface tensions. The values in a vacuum are on the same structures. There most ions with two or more negative charges don't bind their last electrons, which only the basis holds in. CCSD(T) is a composite estimate of its basis limit in a vacuum, with ωB97M-V's solvation energy added: Hartree–Fock in quadruple zeta, MP2's correlation extrapolated from triple and quadruple zeta (both by PySCF), and Psi4's DLPNO-CCSD(T) less its local MP2 in triple zeta, with its normal cut-offs, but for a tight one on pairs and looser ones on triples. The bases are jun-cc-pV(n+d)Z for H, B to F and Al to Cl, cc-pwCVnZ for the d block, and aug-cc-pwCVnZ less its highest diffuse shell for the heavier p block, with core potentials from Cu on. The d block's outer cores and the heavier p block's d shells are correlated, and other cores are frozen. On 14 small reactions of ours, the local approximation was 0.014 eV (0.6% of their mean size) from canonical CCSD(T) on average, and at most 0.04 eV (3%), and bound every complex a little too weakly.", "charges_and_bond_orders": "Charges, Wiberg's bond orders (both in intrinsic atomic orbitals) and frontier levels are ωB97M-V's in SMD. Atoms are numbered by their lines in that point's own structure, and angles are in degrees.", "free_energies": "A free energy adds to each method's energy the zero-point and thermal terms of a rigid rotor and harmonic oscillator, with Grimme's free-rotor entropy for soft modes, at 1 mol/L. Each state is the lowest arrangement that was found for it, with no symmetry number or entropy of conformers, so values are for one bond. Changes of conformer and of hydrogen bonds, the moves of protons away from an intermediate's centre or within the reactants' and products' complexes, and a metal's uptake of water are all taken to be fast.", "barriers_and_rates": "The barrier is the largest rise in free energy along the path, from the separate reactants, their complex, or any intermediate that is reached before that rise's top. B3LYP-D4, with estimated thermal terms, judges which minima off the path are so reached. But where such a minimum seemed deep enough to raise the barrier, and its way in lay within about 30 kJ/mol of that top, ωB97M-V at 25 °C settles it for all methods. Every method's barrier is along the path that is lowest by ωB97M-V, which needn't be its own lowest. Rates are Eyring's, with no tunnelling or recrossing. The continuum is that of pure water at 25 °C at every temperature, which is a rough stand-in for a hot or concentrated bath, and its own entropy is counted in the energy. Bringing molecules together costs a gas's entropy here, so a barrier from the separate reactants probably grows too fast with temperature, by roughly 15 kJ/mol in 100 K, and these rates give no reliable activation energy."}, "known_errors": "These calculations missed their check against measurements, in every method. On 31 measured rates of molecules in water, ωB97M-V's barriers are 13 kJ/mol (17%) off on average, which is over a hundredfold in rate. It orders 49 of 53 clearly different pairs of molecules' rates rightly, but its differences are about as far off as the measured ones are large. Against 19 etch rates of Si, Ge and their compounds, each taken as one site's barrier, it's 27 kJ/mol (30%) off, and orders only 16 of 21 clear pairs rightly, so it doesn't predict selectivities. Its 22 activation energies are 30 kJ/mol (51%) too low on average. No molecule tested an oxidation, fluoride's attack on Si, or any bond of Si or Ge but Si–O, and nothing tested HfO₂, ZrO₂, a low-k film or any III–V compound but AlN. For Si–O bonds, ωB97M-V's barriers are 13 kJ/mol (19%) too high on average for four methylsiloxanes with H₃O⁺ and OH⁻, but 30 (30%) too low against six etch rates of silica. In our own tests, three new searches in place of the one, with an earlier and less thorough way of following them up, moved 102 barriers by 4 kJ/mol (6%) on average, 13 of them by over 10, and by at most 26. Converging and vibrating the structures again in a triple-zeta basis on every atom moved 21 smaller cases' barriers by 1.2 kJ/mol (1.4%) on average, and by at most 4. The forces leave out the grid's response. Adding it, on a finer grid, moved 34 structures' free energies by 0.3 kJ/mol on average (0.4% of a typical barrier), and by at most 3.", "separate_reactants": {"about": "The zero of every level is the cluster alone at 1 mol/L, and the etchant together with its waters at 13.8 mol/L, which is pure water's 55.3 shared among such clusters, each in the continuum.", "cluster": {"centre": "Si3", "centre's_charge": 1.57, "centre's_neighbours": [{"atoms": "Si3–O6", "group": "O(Si), which leaves", "length_ang": 1.665, "bond_order": 0.71, "charge": -1.01, "hydrogen_bonds_accepted": 0}, {"atoms": "Si3–C2", "group": "CH(C)", "length_ang": 1.863, "bond_order": 0.8, "charge": -0.58, "angle_from_the_leaving_atom": 108}, {"atoms": "Si3–C4", "group": "CH₃", "length_ang": 1.864, "bond_order": 0.83, "charge": -0.91, "angle_from_the_leaving_atom": 109}, {"atoms": "Si3–C5", "group": "CH₃", "length_ang": 1.861, "bond_order": 0.84, "charge": -0.91, "angle_from_the_leaving_atom": 108}], "highest_filled_eV": -9.855, "lowest_empty_eV": 1.034, "imaginary_modes_counted_as_real_per_cm": ["19i"]}, "etchant_with_its_waters": {"molecules": "4 H₂O", "highest_filled_eV": -11.552}}, "mechanism": "direct: no adduct of the new group was found to lie on the path", "lowest_path_found": [{"point": "the reactants' complex", "molecules": "Si₂C₄H₁₂O + 4 H₂O", "free_energy_at_25_C_kJ_per_mol": {"ωB97M-V": 20.9, "PBE0-D3(BJ)": 18.3, "r²SCAN-D4": 18.8, "LC-ωPBE-D3(BJ)": 20.9, "ωB97M-V in C-PCM": 27.6}, "energy_without_thermal_terms_by_ωB97M-V_kJ_per_mol": -26.9, "centre": "Si3", "centre's_charge": 1.55, "centre's_neighbours": [{"atoms": "Si3–O6", "group": "O(Si), which leaves", "length_ang": 1.683, "bond_order": 0.69, "charge": -0.99, "hydrogen_bonds_accepted": 1}, {"atoms": "Si3–C2", "group": "CH(C)", "length_ang": 1.864, "bond_order": 0.81, "charge": -0.57, "angle_from_the_leaving_atom": 107}, {"atoms": "Si3–C4", "group": "CH₃", "length_ang": 1.863, "bond_order": 0.84, "charge": -0.91, "angle_from_the_leaving_atom": 108}, {"atoms": "Si3–C5", "group": "CH₃", "length_ang": 1.856, "bond_order": 0.85, "charge": -0.9, "angle_from_the_leaving_atom": 108}]}, {"point": "saddle 1", "what": "Between the two ends of its descents, Si3–O10 forms, Si3–O6 breaks, H24 moves from O8 to O9, H27 moves from O9 to O11, H28 moves from O10 to O8 and H30 moves from O11 to O6.", "unstable_mode_per_cm": "251i", "that_mode_mostly_changes": ["O11–H27", "O9–H27"], "free_energy_at_25_C_kJ_per_mol": {"ωB97M-V": 137.4, "PBE0-D3(BJ)": 134.8, "r²SCAN-D4": 124.2, "LC-ωPBE-D3(BJ)": 136.9, "ωB97M-V in C-PCM": 152.8}, "energy_without_thermal_terms_by_ωB97M-V_kJ_per_mol": 88.5, "centre": "Si3", "centre's_charge": 1.49, "centre's_neighbours": [{"atoms": "Si3–O6", "group": "O(Si), which leaves", "length_ang": 2.045, "bond_order": 0.33, "charge": -1.01, "hydrogen_bonds_accepted": 1}, {"atoms": "Si3–C2", "group": "CH(C)", "length_ang": 1.891, "bond_order": 0.79, "charge": -0.52, "angle_from_the_leaving_atom": 82}, {"atoms": "Si3–C4", "group": "CH₃", "length_ang": 1.89, "bond_order": 0.83, "charge": -0.88, "angle_from_the_leaving_atom": 86}, {"atoms": "Si3–C5", "group": "CH₃", "length_ang": 1.883, "bond_order": 0.83, "charge": -0.88, "angle_from_the_leaving_atom": 92}, {"atoms": "Si3–O10", "group": "OH", "length_ang": 1.83, "bond_order": 0.51, "charge": -0.91, "hydrogen_bonds_accepted": 1, "angle_from_the_leaving_atom": 169}], "other_changing_bonds": [{"atoms": "O6–H30", "length_ang": 1.525, "bond_order": 0.19}, {"atoms": "O8–H24", "length_ang": 1.526, "bond_order": 0.2}, {"atoms": "O9–H24", "length_ang": 1.036, "bond_order": 0.64}, {"atoms": "O9–H27", "length_ang": 1.126, "bond_order": 0.51}, {"atoms": "O11–H27", "length_ang": 1.318, "bond_order": 0.33}, {"atoms": "O11–H30", "length_ang": 1.034, "bond_order": 0.65}]}, {"point": "the products' complex", "molecules": "SiC₄H₁₀O + SiH₄O + 3 H₂O", "free_energy_at_25_C_kJ_per_mol": {"ωB97M-V": 31.4, "PBE0-D3(BJ)": 25.4, "r²SCAN-D4": 26.4, "LC-ωPBE-D3(BJ)": 30.6, "ωB97M-V in C-PCM": 35.5}, "energy_without_thermal_terms_by_ωB97M-V_kJ_per_mol": -17.8, "centre": "Si3", "centre's_charge": 1.56, "centre's_neighbours": [{"atoms": "Si3–O6", "group": "OH(Si), which leaves", "length_ang": 3.726, "bond_order": 0, "charge": -0.9, "hydrogen_bonds_accepted": 1}, {"atoms": "Si3–C2", "group": "CH(C)", "length_ang": 1.869, "bond_order": 0.79, "charge": -0.58}, {"atoms": "Si3–C4", "group": "CH₃", "length_ang": 1.861, "bond_order": 0.84, "charge": -0.91}, {"atoms": "Si3–C5", "group": "CH₃", "length_ang": 1.861, "bond_order": 0.85, "charge": -0.9}, {"atoms": "Si3–O11", "group": "OH", "length_ang": 1.681, "bond_order": 0.72, "charge": -0.88, "hydrogen_bonds_accepted": 1}]}], "barrier": {"at_25_C_kJ_per_mol": {"ωB97M-V": 137.4, "PBE0-D3(BJ)": 134.8, "r²SCAN-D4": 124.2, "LC-ωPBE-D3(BJ)": 136.9, "ωB97M-V in C-PCM": 152.8}, "range_over_the_methods_kJ_per_mol": 28.6, "that_range_as_percent_of_ωB97M-V's_barrier": 21, "by_ωB97M-V_it_runs": "from the separate reactants to saddle 1", "its_parts_by_ωB97M-V_kJ_per_mol": {"energy_in_a_vacuum": 122.7, "the_continuum": -34.2, "zero_point_energy": -1.0, "thermal_enthalpy": -4.4, "minus_T_times_entropy": 54.3}, "the_same_rise_by_the_structures'_B3LYP-D4_kJ_per_mol": 148.9}, "rates": [{"celsius": 25, "barrier_by_ωB97M-V_kJ_per_mol": 137.4, "log10_of_the_rate_per_second_in_pure_water": {"ωB97M-V": -11.3, "PBE0-D3(BJ)": -10.8, "r²SCAN-D4": -9.0, "LC-ωPBE-D3(BJ)": -11.2, "ωB97M-V in C-PCM": -14.0}}, {"celsius": 80, "barrier_by_ωB97M-V_kJ_per_mol": 147.8, "log10_of_the_rate_per_second_in_pure_water": {"ωB97M-V": -9.0, "PBE0-D3(BJ)": -8.6, "r²SCAN-D4": -7.0, "LC-ωPBE-D3(BJ)": -8.9, "ωB97M-V in C-PCM": -11.3}}, {"celsius": 160, "barrier_by_ωB97M-V_kJ_per_mol": 163.1, "log10_of_the_rate_per_second_in_pure_water": {"ωB97M-V": -6.7, "PBE0-D3(BJ)": -6.4, "r²SCAN-D4": -5.1, "LC-ωPBE-D3(BJ)": -6.7, "ωB97M-V in C-PCM": -8.6}}], "another_path": {"mechanism": "associative: the centre takes a new group, and the bond breaks afterwards", "points": ["the reactants' complex", {"point": "saddle 2", "what": "Between the two ends of its descents, Si3–O9 forms, H28 moves from O9 to O10 and H29 moves from O10 to O8.", "unstable_mode_per_cm": "181i", "that_mode_mostly_changes": ["O10–H29", "O8–H29"], "free_energy_at_25_C_kJ_per_mol": {"ωB97M-V": 139.9, "PBE0-D3(BJ)": 136.3, "r²SCAN-D4": 126.2, "LC-ωPBE-D3(BJ)": 138.6, "ωB97M-V in C-PCM": 155.1}, "energy_without_thermal_terms_by_ωB97M-V_kJ_per_mol": 88.9, "note": "By ωB97M-V, with the thermal terms, it lies under a neighbouring minimum, and so is no barrier from that side.", "centre": "Si3", "centre's_charge": 1.49, "centre's_neighbours": [{"atoms": "Si3–O6", "group": "O(Si), which leaves", "length_ang": 1.939, "bond_order": 0.39, "charge": -1.01, "hydrogen_bonds_accepted": 1}, {"atoms": "Si3–C2", "group": "CH(C)", "length_ang": 1.892, "bond_order": 0.78, "charge": -0.52, "angle_from_the_leaving_atom": 86}, {"atoms": "Si3–C4", "group": "CH₃", "length_ang": 1.891, "bond_order": 0.83, "charge": -0.87, "angle_from_the_leaving_atom": 87}, {"atoms": "Si3–C5", "group": "CH₃", "length_ang": 1.884, "bond_order": 0.83, "charge": -0.88, "angle_from_the_leaving_atom": 94}, {"atoms": "Si3–O9", "group": "OH", "length_ang": 1.884, "bond_order": 0.46, "charge": -0.9, "hydrogen_bonds_accepted": 1, "angle_from_the_leaving_atom": 169}], "other_changing_bonds": [{"atoms": "O8–H29", "length_ang": 1.114, "bond_order": 0.52}, {"atoms": "O9–H28", "length_ang": 1.533, "bond_order": 0.2}, {"atoms": "O10–H28", "length_ang": 1.036, "bond_order": 0.64}, {"atoms": "O10–H29", "length_ang": 1.339, "bond_order": 0.32}]}, {"point": "intermediate 1", "what": "an adduct", "molecules": "Si₂C₄H₁₃O₂⁻ + H₃O⁺ + 2 H₂O", "free_energy_at_25_C_kJ_per_mol": {"ωB97M-V": 139.9, "PBE0-D3(BJ)": 137.3, "r²SCAN-D4": 127.4, "LC-ωPBE-D3(BJ)": 139.4, "ωB97M-V in C-PCM": 156.0}, "energy_without_thermal_terms_by_ωB97M-V_kJ_per_mol": 86.9, "centre": "Si3", "centre's_charge": 1.49, "centre's_neighbours": [{"atoms": "Si3–O6", "group": "O(Si), which leaves", "length_ang": 1.976, "bond_order": 0.37, "charge": -1.01, "hydrogen_bonds_accepted": 1}, {"atoms": "Si3–C2", "group": "CH(C)", "length_ang": 1.892, "bond_order": 0.78, "charge": -0.52, "angle_from_the_leaving_atom": 85}, {"atoms": "Si3–C4", "group": "CH₃", "length_ang": 1.884, "bond_order": 0.83, "charge": -0.88, "angle_from_the_leaving_atom": 93}, {"atoms": "Si3–C5", "group": "CH₃", "length_ang": 1.89, "bond_order": 0.83, "charge": -0.87, "angle_from_the_leaving_atom": 86}, {"atoms": "Si3–O10", "group": "OH", "length_ang": 1.861, "bond_order": 0.48, "charge": -0.9, "hydrogen_bonds_accepted": 1, "angle_from_the_leaving_atom": 170}]}, {"point": "saddle 3", "what": "Between the two ends of its descents, Si3–O6 breaks, H27 moves from O9 to O11 and H31 moves from O11 to O6.", "unstable_mode_per_cm": "150i", "that_mode_mostly_changes": ["O11–H27", "O9–H27"], "free_energy_at_25_C_kJ_per_mol": {"ωB97M-V": 140.4, "PBE0-D3(BJ)": 137.5, "r²SCAN-D4": 127.3, "LC-ωPBE-D3(BJ)": 139.7, "ωB97M-V in C-PCM": 156.3}, "energy_without_thermal_terms_by_ωB97M-V_kJ_per_mol": 88.8, "centre": "Si3", "centre's_charge": 1.49, "centre's_neighbours": [{"atoms": "Si3–O6", "group": "O(Si), which leaves", "length_ang": 2.031, "bond_order": 0.33, "charge": -1.01, "hydrogen_bonds_accepted": 1}, {"atoms": "Si3–C2", "group": "CH(C)", "length_ang": 1.891, "bond_order": 0.78, "charge": -0.52, "angle_from_the_leaving_atom": 83}, {"atoms": "Si3–C4", "group": "CH₃", "length_ang": 1.888, "bond_order": 0.84, "charge": -0.87, "angle_from_the_leaving_atom": 85}, {"atoms": "Si3–C5", "group": "CH₃", "length_ang": 1.883, "bond_order": 0.83, "charge": -0.88, "angle_from_the_leaving_atom": 92}, {"atoms": "Si3–O10", "group": "OH", "length_ang": 1.837, "bond_order": 0.5, "charge": -0.91, "hydrogen_bonds_accepted": 1, "angle_from_the_leaving_atom": 170}], "other_changing_bonds": [{"atoms": "O6–H31", "length_ang": 1.54, "bond_order": 0.18}, {"atoms": "O9–H27", "length_ang": 1.113, "bond_order": 0.52}, {"atoms": "O11–H27", "length_ang": 1.341, "bond_order": 0.31}, {"atoms": "O11–H31", "length_ang": 1.029, "bond_order": 0.66}]}, "the products' complex"], "barrier_at_25_C_kJ_per_mol": {"ωB97M-V": 140.4, "PBE0-D3(BJ)": 137.5, "r²SCAN-D4": 127.4, "LC-ωPBE-D3(BJ)": 139.7, "ωB97M-V in C-PCM": 156.3}}, "net_reaction": {"about": "That bond's reaction with the neutral reagent, between separate molecules in the continuum with no explicit water, each at 1 mol/L but for water, which is pure. Against eight measured equilibria, ωB97M-V's net reactions are 28 kJ/mol (109%) too favourable for the four in which HF replaces a borate's OH, and 6 (47%) off on average for the rest.", "smiles": "C=C[Si](C)(C)O[SiH3] + O >> C=C[Si](C)(C)O + O[SiH3]", "free_energy_at_25_C_kJ_per_mol": {"ωB97M-V": 8.2, "PBE0-D3(BJ)": 9.3, "r²SCAN-D4": 7.7, "LC-ωPBE-D3(BJ)": 11.2, "CCSD(T)": 10.1, "ωB97M-V in C-PCM": 8.5}, "energy_without_thermal_terms_by_ωB97M-V_kJ_per_mol": 22.0}, "other_saddles_or_held_points": {"about": "These are the structures' own B3LYP-D4 energies, with no thermal terms, above the reactants' complex. None is on the paths above.", "list": [{"between": ["the reactants' complex", "an adduct"], "is_a_saddle": true, "energy_kJ_per_mol": 127.3, "changing_bonds_ang": ["Si–O 1.82", "Si–O 1.95"]}, {"between": ["the products' complex", "an adduct"], "is_a_saddle": true, "energy_kJ_per_mol": 132.9, "changing_bonds_ang": ["Si–O 2.35", "O–H 1.56", "O–H 1.03", "O–H 1.54", "O–H 1.02"]}]}, "starts_in_the_search": 8710, "series": ["Si(CH₃)₂R–OSiH₃, in which what changes is the group R on the centre", "Si(CH=CH₂)(CH₃)₂–OSiH₃ with each etchant"], "structures_ang": {"the separate cluster": ["C 1.241 -2.207 -0.353", "C 0.340 -1.697 0.502", "Si -0.519 -0.058 0.290", "C -0.169 1.046 1.750", "C -2.348 -0.296 0.045", "O 0.083 0.654 -1.090", "Si 1.341 1.527 -1.674", "H 1.537 -1.676 -1.266", "H 1.724 -3.177 -0.188", "H 0.091 -2.290 1.395", "H -0.682 2.016 1.641", "H -0.524 0.575 2.683", "H 0.912 1.236 1.856", "H -2.858 0.675 -0.070", "H -2.552 -0.905 -0.850", "H -2.788 -0.811 0.916", "H 1.604 1.104 -3.071", "H 1.006 2.973 -1.659", "H 2.562 1.310 -0.857"], "the reactants' complex": ["C -0.322 2.525 -1.138", "C -1.011 1.389 -1.345", "Si -0.250 -0.310 -1.444", "C -0.407 -0.983 -3.174", "C 1.504 -0.305 -0.837", "O -1.141 -1.309 -0.424", "Si -2.451 -2.307 -0.558", "O 2.282 -0.817 2.729", "O -0.592 1.792 2.126", "O -0.463 -0.943 2.315", "O 2.137 1.921 2.448", "H -0.806 3.508 -1.123", "H 0.762 2.522 -0.977", "H -2.096 1.471 -1.502", "H 0.176 -0.365 -3.876", "H -1.457 -0.979 -3.512", "H -0.029 -2.017 -3.231", "H 1.574 0.101 0.183", "H 2.137 0.310 -1.496", "H 1.910 -1.330 -0.831", "H -2.824 -2.739 0.807", "H -2.113 -3.491 -1.385", "H -3.585 -1.586 -1.186", "H 0.513 -1.002 2.447", "H 2.538 -1.011 3.643", "H -0.766 1.948 1.182", "H -0.623 0.806 2.218", "H -0.616 -1.157 1.373", "H 2.326 0.168 2.652", "H 2.533 2.224 1.617", "H 1.159 1.967 2.298"], "saddle 1": ["C -2.611 -0.533 0.201", "C -1.319 -0.450 -0.152", "Si 0.021 0.354 0.913", "C 1.885 0.070 0.790", "C -0.488 1.808 1.995", "O 0.228 1.553 -0.732", "Si -0.670 2.797 -1.253", "O 0.424 -3.070 0.674", "O 1.121 -2.444 -1.707", "O -0.211 -0.968 2.156", "O 1.212 -0.107 -2.411", "H -2.970 -0.185 1.178", "H -3.379 -0.941 -0.469", "H -1.052 -0.806 -1.154", "H 2.295 -0.153 1.790", "H 2.119 -0.795 0.151", "H 2.418 0.941 0.383", "H -1.575 1.984 1.923", "H -0.259 1.609 3.054", "H 0.022 2.740 1.705", "H -0.662 2.856 -2.745", "H -0.156 4.111 -0.765", "H -2.096 2.714 -0.824", "H 0.822 -2.637 -0.734", "H -0.355 -3.644 0.628", "H 2.020 -2.800 -1.805", "H 1.142 -1.354 -1.990", "H 0.164 -2.312 1.289", "H 0.393 -0.893 2.910", "H 0.806 0.585 -1.759", "H 0.711 -0.029 -3.238"], "the products' complex": ["C 1.979 1.787 0.782", "C 1.441 0.619 0.390", "Si 0.306 -0.447 1.424", "C -0.107 0.393 3.032", "C 1.062 -2.130 1.662", "O -0.825 -1.375 -2.003", "Si 0.255 -2.557 -2.424", "O -0.802 2.760 -1.012", "O -0.908 1.112 -3.196", "O -2.739 1.406 0.337", "O -1.105 -0.715 0.549", "H 1.769 2.219 1.768", "H 2.655 2.365 0.141", "H 1.704 0.252 -0.614", "H 0.803 0.566 3.629", "H -0.594 1.367 2.862", "H -0.791 -0.234 3.627", "H 1.287 -2.611 0.696", "H 2.006 -2.051 2.226", "H 0.380 -2.790 2.223", "H 1.638 -2.186 -2.028", "H -0.092 -3.848 -1.779", "H 0.177 -2.688 -3.897", "H -2.922 1.832 1.188", "H -0.861 0.203 -2.813", "H -0.135 1.180 -3.777", "H -0.794 2.198 -1.828", "H -2.085 1.998 -0.118", "H -0.008 2.482 -0.523", "H -0.947 -1.156 -1.033", "H -1.749 0.045 0.509"], "saddle 2": ["C -1.908 -1.650 -0.715", "C -0.841 -1.066 -0.145", "Si -0.520 0.799 -0.126", "C 0.778 1.749 0.868", "C -1.551 1.796 -1.347", "O 0.876 0.428 -1.419", "Si 0.888 0.198 -3.024", "O 1.661 -1.410 2.420", "O -1.686 0.964 1.345", "O -0.418 -0.342 3.156", "O 2.559 -0.977 0.069", "H -2.049 -2.738 -0.727", "H -2.696 -1.065 -1.206", "H -0.098 -1.730 0.317", "H 1.480 1.072 1.379", "H 0.319 2.389 1.636", "H 1.377 2.380 0.195", "H -2.453 2.228 -0.887", "H -0.952 2.622 -1.764", "H -1.875 1.171 -2.196", "H 2.148 -0.494 -3.423", "H -0.248 -0.639 -3.508", "H 0.829 1.481 -3.782", "H 1.973 -1.223 1.447", "H 1.550 -2.372 2.506", "H -1.007 -1.030 3.503", "H -2.516 0.488 1.192", "H -0.968 0.177 2.447", "H 0.700 -0.922 2.700", "H 1.944 -0.458 -0.536", "H 2.704 -1.826 -0.377"], "intermediate 1": ["C -0.154 -2.166 1.606", "C -0.324 -1.254 0.636", "Si 0.317 0.525 0.724", "C 1.737 0.798 1.932", "C -0.145 1.981 -0.389", "O 1.536 -0.039 -0.726", "Si 2.947 -0.835 -0.740", "O -2.554 -0.312 -1.949", "O -0.161 -0.537 -2.651", "O -1.075 0.992 1.866", "O -3.125 0.614 0.296", "H -0.509 -3.201 1.513", "H 0.360 -1.926 2.546", "H -0.840 -1.587 -0.274", "H 2.276 -0.143 2.132", "H 1.396 1.199 2.899", "H 2.468 1.507 1.508", "H -0.679 2.766 0.167", "H -0.791 1.666 -1.222", "H 0.762 2.419 -0.833", "H 4.102 0.050 -0.407", "H 3.201 -1.396 -2.098", "H 2.992 -1.975 0.222", "H -1.524 -0.382 -2.202", "H -2.926 -1.211 -1.975", "H 0.527 -0.337 -1.933", "H 0.020 0.084 -3.373", "H -1.179 0.352 2.586", "H -3.561 1.472 0.173", "H -2.740 0.091 -0.978", "H -2.353 0.783 0.943"], "saddle 3": ["C -2.735 -0.199 -0.055", "C -1.415 -0.384 -0.219", "Si -0.091 0.408 0.875", "C 1.747 -0.018 0.935", "C -0.618 1.991 1.749", "O 0.366 1.425 -0.822", "Si -0.275 2.751 -1.499", "O 0.227 -3.031 0.987", "O 0.960 -2.708 -1.437", "O -0.424 -0.783 2.234", "O 1.159 -0.455 -2.382", "H -3.138 0.421 0.756", "H -3.481 -0.647 -0.723", "H -1.103 -1.011 -1.064", "H 2.031 -0.450 1.907", "H 2.022 -0.743 0.155", "H 2.349 0.886 0.762", "H -1.512 2.429 1.276", "H -0.854 1.819 2.811", "H 0.182 2.746 1.696", "H 0.091 2.816 -2.944", "H 0.218 4.008 -0.865", "H -1.765 2.791 -1.423", "H 0.676 -2.777 -0.440", "H -0.025 -2.205 1.512", "H 1.826 -3.143 -1.520", "H 1.057 -1.667 -1.817", "H 0.949 -3.444 1.486", "H -1.370 -0.860 2.427", "H 2.090 -0.283 -2.592", "H 0.858 0.316 -1.769"]}, "run_times": ["search by a learned potential (OrbMol-v2) plus a model of solvation (31 atoms): 704 s on 32 vCPUs (AMD EPYC).", "convergence of saddles, with the descents to their ends, by B3LYP-D4 in C-PCM water, in PySCF, 5 runs (31 atoms): 683 to 1,596 s each on 8 vCPUs (AMD EPYC, Intel Xeon).", "relaxation of the lowest candidates by B3LYP-D4 in C-PCM water, in PySCF, 3 runs (31 atoms): 458 to 518 s each on 8 vCPUs (AMD EPYC).", "vibrations by B3LYP-D4 in C-PCM water, in PySCF, 6 runs (31 atoms): 590 to 798 s each on 32 vCPUs (AMD EPYC, Intel Xeon).", "def2-TZVPD single points in PySCF, in four functionals in SMD water, and in ωB97M-V also in C-PCM and a vacuum, 14 runs (3 to 31 atoms): 18 to 1,783 s each on 4 vCPUs (AMD EPYC, Intel Xeon).", "search by a learned potential (OrbMol-v2) plus a model of solvation, 3 runs (12 to 19 atoms): 33 to 287 s each on 16 vCPUs (AMD EPYC, Intel Xeon).", "relaxation of the lowest candidates by B3LYP-D4 in C-PCM water, in PySCF, 5 runs (3 to 19 atoms): 17 to 236 s each on 4 vCPUs (AMD EPYC, Intel Xeon).", "vibrations by B3LYP-D4 in C-PCM water, in PySCF (19 atoms): 203 s on 16 vCPUs (Intel Xeon).", "vibrations by B3LYP-D4 in C-PCM water, in PySCF, 4 runs (3 to 16 atoms): 7 to 415 s each on 4 vCPUs (AMD EPYC, Intel Xeon).", "search by a learned potential (OrbMol-v2) plus a model of solvation, 2 runs (3 to 6 atoms): 10 to 18 s each on 4 vCPUs (AMD EPYC)."]}